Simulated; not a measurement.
{"title": "A matched pair for the selective deposition of Mo: Mo(C₆H₆)₂, with SiMe₃(NMe₂) as the inhibitor, on Mo(110) and on SiO₂", "precursor": "Mo(C₆H₆)₂ [bis(benzene)molybdenum]", "inhibitor": "SiMe₃(NMe₂) [(dimethylamino)trimethylsilane]", "co-reactant": "H₂ [hydrogen]", "series": ["Selective deposition: each precursor, after SiMe₃(NMe₂) [(dimethylamino)trimethylsilane], on two surfaces. The first is bare Mo(110), and the second is amorphous SiO₂ with 4.1 OH per nm²", "Selective deposition: Mo(C₆H₆)₂ [bis(benzene)molybdenum], after each inhibitor, on two surfaces. The first is bare Mo(110), and the second is amorphous SiO₂ with 4.1 OH per nm²"], "method": "Plane-wave PAW DFT, on periodic slabs. Learned potentials quenched any glass and proposed the poses and paths, and r²SCAN+rVV10 refined the lowest, so it gives the structures, bond lengths and charges. The other functionals' energies are single points on those structures, with hybrids only where the slab has a gap. A lower pose or path may exist, and only a few sorts of first reaction were searched. On a layer those were up to three sorts at what is left of the surface, and one attack on the inhibitor.", "known_errors": "Such calculations failed our test of whether they predict a measured selectivity. A kinetic rule, which we fixed beforehand, turned their energies into a call of growth on one surface, on the other, or with no selectivity. It was right for 22 of 50 published cases (44%), where always saying “no selectivity” is right for 25. Of the 25 selective cases it got 6 and had 3 backwards, and it called 9 of the other 25 selective. Where all the functionals agreed it was right for 19 of 38. On 24 further cases it got 11, as does that same guess. This tests the slabs, the energies and that rule together, and says nothing of any one energy's accuracy. The simpler comparisons of rates that are given here weren't tested themselves, and neither they nor the methods' agreement should be read as a forecast of whether or where a film grows. Each surface is one small, ideal patch, which is taken to stay as it is. A rate is that of the most reactive site that was found, however scarce, so a face with few such sites can seem as reactive as one with many. Steps, grain boundaries, dirt, later reactions, the precursor's decomposition in the gas and the growth of nuclei are left out, so a ratio of first steps' rates isn't a film's selectivity. This method's transition states missed our check against measurements: r²SCAN+rVV10 put 18 of 19, mostly of small molecules on silicon and metals, lower against the gas than experiments do, and was off by 0.38 eV on average (76% of their mean size, or 3.7 decades in a rate at 250 °C), and rev-vdW-DF2 by 0.30 eV (59%). A second check judged r²SCAN+rVV10's mean errors by pass marks that we fixed beforehand. Its measurements are mostly of small molecules, and its desorptions mostly of weakly bound ones, near 200 K. The 55 free-energy barriers to desorption from metals were 22% off, mostly too high, which passes, but is no better than guessing one value for all (rev-vdW-DF2 was 30% off, mostly too low, and misses). Without Au and Ag r²SCAN+rVV10's error is 32%, which would miss. The 31 on bare oxides and graphite were 18% off, which passes (rev-vdW-DF2 was 29% off, and misses). The 20 prefactors of desorption were 1.5 decades off, mostly too high, which only just passes, but is no better than guessing one value for all. The 16 free-energy barriers to a first reaction on metals were 26% off, mostly too low, which misses (rev-vdW-DF2 was 26% off, mostly too low, and misses). The 14 free-energy barriers to a layer's decomposition on metals were 51% off, mostly too high, which misses, and is no better than guessing one value for all (rev-vdW-DF2 was 50% off, and misses). The worst was four times too high, in a perfect layer that left its fragments no free site, and 3 more layers gave no value. The 10 chances that a precursor reacts at a collision were 4.2 decades off, too high in 8, which misses, and is no better than guessing one value for all (rev-vdW-DF2 was 4.0 decades off, too high in 8, and misses). About half of those references are our estimates from the dose that saturates a face, whereas the calculation is for its best site. The 12 chances that H₂ or CH₄ reacts at a collision with a metal were 1.6 decades off, too high in 12, which passes (rev-vdW-DF2 was 1.0 decades off, too high in 10, and passes). The 43 full layers' densities were 27% off, which misses. On metals the outcome was right for 42 of 43 molecules that react on heating, and 18 of 27 that leave whole, which misses. Another 5 of its slowest cases hadn't ended. No rate was checked for a precursor of Mo, Ru or Hf, on a native oxide, or for any precursor on a layer. The SiO₂ slab isn't in its lowest form. The values here count from the slab as it was prepared, unless they say otherwise.", "definitions": "Energies are electronic ones, in eV, with no zero-point term. A binding energy, a top and a reaction energy count from the surface and the molecule apart, and are negative where they lie lower. A reaction's top is its highest saddle, or what stands in for one, and its products may lie higher still. Its barrier is that top above the whole molecule's bound state, as it's given. No barrier was searched between that state and the gas or a path's start, so the desorption barrier is taken as the binding's size. A reaction's values are those of the site where its path was followed, and its product may lie lower at another. A table of the fastest reaction's rates takes each method's own fastest at each temperature. But on a layer each reaction's way in from the gas was followed too, and gives the top where it's the harder step. A layer's loss counts from the intact layer, with any co-reactant apart. It's that of one of the better-held molecules, so a weaker one may go sooner, and the last ones later. A method that has no value for it is given r²SCAN+rVV10's in the fates. Those and the uptakes are a freshly dosed layer's, before any co-reactant. A star marks what is bound to the surface, and ·H a molecule or ligand that has taken up a hydrogen.", "rates": {"about": "Rates are by transition-state theory, from each named method's energies on r²SCAN+rVV10's structures, with a value for each temperature. The spread is the range of the methods' logarithms. rev-vdW-DF2 and optB88-vdW are close kin, so their agreement shows little. Gases are ideal, with their translation, rigid rotation, symmetry number and spin. Calculated vibrations are r²SCAN+rVV10's harmonic ones, of the whole molecule and of the surface's light atoms that it engages. A small imaginary one counts as real, and any under 50 cm⁻¹ is raised to that. Estimated vibrations come from a rule of ours, which turns a gas's rigid motions into soft vibrations and is fitted to calculated ones, so their prefactors are only typical ones. On 919 calculated states, most of them outside that fit, it misses the free energy's thermal part by 12% on average (about 13-fold in a rate at 280 °C), and by far more with bulky ligands, so it's shifted to match a like calculated state where there is one. For a bulky precursor that is bonded or reacting on an insulator's layer, that shift instead comes from fits of ours to how tightly its structure is held, made on about 4,000 calculated states. With each face left out in turn, they miss those states' thermal part by 5% on average (about threefold in a rate at 250 °C). They're less sure in the most crowded states, and at a top that is no saddle. On a conductor's layer the same fits are used, and are less sure, since they were made on insulators. They're corrected there by half of their mean miss on the clean face, for that precursor or else for others. Every site is taken to cover 0.2 nm², to match the calculated one, to ignore its neighbours and to trap each molecule that strikes it while it's empty. Desorption follows from that by detailed balance. “At once” marks a constant over kT/h, about 10¹³ s⁻¹, where this theory fails and no spread is given. A reaction's rate is how fast an unreacted site is converted for good, if that were its only reaction. A product can fall back until its by-product leaves, or until a further step uses it up, which is assumed to take a second. Only the time that a site spends unreacted is counted, so a rate can exceed that step's. A layer's group that leaves as a molecule counts as lost only once it's in the gas. An H atom that splits off an arriving molecule on a metal is assumed not to return. The rate includes the wait for a molecule, so it can't exceed the collisions, and methods that all reach that limit may still differ on the barrier. Tunnelling, other conformers and a weakly bound molecule's free gliding are left out, so the spread isn't the whole error. These are single steps on an ideal face, and not rates of growth.", "celsius": [150, 250, 350], "pressures_Pa": {"precursor": 10, "inhibitor": 100, "co-reactant": 100}}, "surfaces": {"Mo(110)": {"is": "bare Mo(110)", "work_function_eV": {"r²SCAN+rVV10": 4.74}}, "SiO₂": {"is": "amorphous SiO₂ with 4.1 OH per nm²", "note": "This is one patch of 1.5 nm² of one glass, whose sites differ from each other and from other patches'. It has strained small rings, and hollows about 5 Å deep.", "slab's_band_edges_from_the_vacuum_eV": {"r²SCAN+rVV10": {"highest_filled": -8.15, "lowest_empty": -1.93}, "HSE06-D3(BJ)": {"highest_filled": -9.09, "lowest_empty": -1.75}}}}, "precursor_on_the_clean_surfaces": {"Mo(110)": {"cell": "1.12 nm², 64 atoms before the gas, 3×3 k-points and 510 eV", "doubts": ["Some of these results are doubtful; see the notes after them."], "whole_molecule": {"held_by": "3 bonds between its Mo and the face's Mo and 15 bonds between its C and the face's Mo", "shortest_distances_Å": {"its Mo to the face's Mo": 2.44, "its C to the face's Mo": 2.16}, "its_most_stretched_bond": "Mo–C, by 128%", "bader_charge_of_the_bound_molecule_e": -2.13, "binding_energy_eV": {"r²SCAN+rVV10": -4.48, "rev-vdW-DF2": -4.0, "optB88-vdW": -3.71, "spread": "0.77 eV (17%)"}, "vibrations": "calculated"}, "fastest_reaction_by_r²SCAN+rVV10_at_250_C": {"equation": "Mo(C₆H₆)₂ → C₁₂H₁₁Mo* + H*, by C–H scission", "doubts": ["Its top is the highest structure on the lowest way through all that DFT's search calculated, and may be no true saddle.", "Some of these results are doubtful; see the notes after them."], "sort": "scission of one of its C–H bonds", "lengths_at_its_top_Å": {"C–H, parting": 1.58}, "bader_charge_of_the_gas's_atoms_at_its_end_e": -2.71, "reaction_energy_eV": {"r²SCAN+rVV10": -4.9, "rev-vdW-DF2": -4.37, "optB88-vdW": -4.07, "spread": "0.83 eV (17%)"}, "vibrations": "calculated", "log10_prefactor_per_second_at_250_C": 13.2, "notes_on_the_results": {"doubts": ["An approximate top stands in for its transition state, so its rate is rough.", "On its path the molecule comes near its periodic image, so the values include that contact."]}}, "log10_rate_of_the_fastest_reaction_per_site_per_second": {"r²SCAN+rVV10": [4.2, 4.2, 4.1], "rev-vdW-DF2": [4.2, 4.2, 4.1], "optB88-vdW": [4.2, 4.2, 4.1], "spread": [0.0, 0.0, 0.0]}, "notes_on_the_results": {"doubts": ["The bound molecule comes within 2.0 Å of its periodic image, so its energy includes that contact.", "The bound molecule has a bond far longer than in the gas (Mo–C, by 128%), so it's only loosely called whole. Its binding, and the barriers that count from it, are those of a molecule that has already opened or partly come apart."]}}, "SiO₂": {"cell": "1.45 nm², 101 atoms before the gas, 1×1 k-points and 540 eV", "whole_molecule": {"held_by": "no bond or hydrogen bond, going by distances", "shortest_distances_Å": {"its Mo to the face's H": 2.81}, "bader_charge_of_the_bound_molecule_e": 0.11, "binding_energy_eV": {"r²SCAN+rVV10": -1.07, "rev-vdW-DF2": -0.94, "optB88-vdW": -1.21, "HSE06-D3(BJ)": -1.13, "ωB97M-V": -1.14, "spread": "0.27 eV (25%)"}, "vibrations": "calculated", "desorption": {"log10_prefactor_per_second_at_250_C": 16.7, "log10_rate_constant_per_second": {"r²SCAN+rVV10": [5.6, 7.7, 9.2], "rev-vdW-DF2": [7.2, 9.0, 10.2], "optB88-vdW": [4.0, 6.5, 8.1], "HSE06-D3(BJ)": [4.9, 7.2, 8.7], "ωB97M-V": [4.8, 7.1, 8.6], "spread": [3.2, 2.5, 2.1]}}}, "fastest_reaction_by_r²SCAN+rVV10_at_250_C": {"equation": "O–H* + Mo(C₆H₆)₂ → O–Mo(C₆H₆)(C₆H₆·H)*", "doubts": ["Some of these results are doubtful; see the notes after them."], "sort": "addition of the face's O–H to its C₆H₆ ligand and its Mo", "lengths_at_its_top_Å": {"O–H, parting": 3.29, "H–C, forming": 2.34, "Mo–O, forming": 2.79}, "bader_charge_of_the_gas's_atoms_at_its_end_e": 0.84, "reaction_energy_eV": {"r²SCAN+rVV10": -1.01, "rev-vdW-DF2": -0.96, "optB88-vdW": -1.34, "HSE06-D3(BJ)": -0.91, "ωB97M-V": -0.94, "spread": "0.43 eV (43%)"}, "vibrations": "calculated", "log10_prefactor_per_second_at_250_C": 12.3, "notes_on_the_results": {"doubts": ["By r²SCAN+rVV10 at 250 °C its product mostly falls back, so its rate rests on the assumed further step, and would be higher if that is quicker.", "Another proposed path, which might be lower, came to nothing in DFT.", "Its reaction energy is that of a lower form of the product, to which no way was calculated."]}}, "log10_rate_of_the_fastest_reaction_per_site_per_second": {"r²SCAN+rVV10": [-3.1, -5.2, -6.6], "rev-vdW-DF2": [-3.7, -5.7, -7.0], "optB88-vdW": [0.4, -2.0, -4.0], "HSE06-D3(BJ)": [-4.4, -6.2, -7.5], "ωB97M-V": [-4.0, -5.9, -7.2], "spread": [4.8, 4.2, 3.5]}, "other_reactions": [{"equation": "Mo(C₆H₆)₂ → Mo(C₆H₆)* + C₆H₆", "no_result": "DFT followed it, but its top, its product or its rate was unsound, so its values are left out. As calculated it wasn't clearly faster than those that are given, though it might be."}]}}, "inhibitor_on_the_clean_surfaces": {"Mo(110)": {"cell": "1.12 nm², 64 atoms before the gas, 3×3 k-points and 510 eV", "whole_molecule": {"held_by": "1 bond between its N and the face's Mo", "shortest_distances_Å": {"its N to the face's Mo": 2.45}, "its_most_stretched_bond": "Si–N, by 5%", "bader_charge_of_the_bound_molecule_e": -0.12, "binding_energy_eV": {"r²SCAN+rVV10": -1.33, "rev-vdW-DF2": -1.1, "optB88-vdW": -1.15, "spread": "0.23 eV (17%)"}, "vibrations": "calculated", "desorption": {"log10_prefactor_per_second_at_250_C": 18.6, "log10_rate_constant_per_second": {"r²SCAN+rVV10": [3.2, 6.1, 8.1], "rev-vdW-DF2": [5.9, 8.4, 10.0], "optB88-vdW": [5.3, 7.9, 9.6], "spread": [2.7, 2.3, 1.9]}}}, "fastest_reaction_by_r²SCAN+rVV10_at_250_C": {"equation": "SiMe₃(NMe₂) → C₅H₁₄NSi* + H*, by C–H scission", "doubts": ["Some of these results are doubtful; see the notes after them."], "sort": "scission of one of its C–H bonds", "lengths_at_its_top_Å": {"C–H, parting": 1.43}, "bader_charge_of_the_gas's_atoms_at_its_end_e": -1.11, "barrier_eV": {"r²SCAN+rVV10": 0.41, "rev-vdW-DF2": 0.4, "optB88-vdW": 0.48, "spread": "0.08 eV (20%)"}, "top_eV": {"r²SCAN+rVV10": -0.92, "rev-vdW-DF2": -0.7, "optB88-vdW": -0.67, "spread": "0.25 eV (27%)"}, "reaction_energy_eV": {"r²SCAN+rVV10": -2.35, "rev-vdW-DF2": -2.03, "optB88-vdW": -1.97, "spread": "0.38 eV (16%)"}, "vibrations": "calculated", "log10_prefactor_per_second_at_250_C": 12.0, "notes_on_the_results": {"doubts": ["Its reaction energy is that of a lower form of the product, to which no way was calculated."]}}, "log10_rate_of_the_fastest_reaction_per_site_per_second": {"r²SCAN+rVV10": [5.4, 5.3, 5.3], "rev-vdW-DF2": [5.4, 5.3, 4.8], "optB88-vdW": [5.4, 5.2, 4.6], "spread": [0.0, 0.1, 0.7]}, "other_reactions": [{"equation": "SiMe₃(NMe₂) → SiC₄H₁₂N* + CH₃*", "doubts": ["Some of these results are doubtful; see the notes after them."], "r²SCAN+rVV10": {"top_eV": -0.85, "reaction_energy_eV": -2.36}, "notes_on_the_results": {"doubts": ["Its reaction energy is that of a lower form of the product, to which no way was calculated."]}}, {"equation": "SiMe₃(NMe₂) → SiMe₃* + NMe₂*", "doubts": ["Some of these results are doubtful; see the notes after them."], "r²SCAN+rVV10": {"reaction_energy_eV": -2.42}, "notes_on_the_results": {"doubts": ["No path was found.", "On its path the molecule comes near its periodic image, so the values include that contact."]}}]}, "SiO₂": {"cell": "1.45 nm², 101 atoms before the gas, 1×1 k-points and 540 eV", "whole_molecule": {"held_by": "1 hydrogen bond between its N and the face's H", "shortest_distances_Å": {"its N to the face's H": 1.61}, "its_most_stretched_bond": "Si–N, by 3%", "bader_charge_of_the_bound_molecule_e": 0.12, "binding_energy_eV": {"r²SCAN+rVV10": -1.08, "rev-vdW-DF2": -1.06, "optB88-vdW": -1.3, "HSE06-D3(BJ)": -1.18, "ωB97M-V": -1.06, "spread": "0.24 eV (22%)"}, "vibrations": "calculated", "desorption": {"log10_prefactor_per_second_at_250_C": 18.4, "log10_rate_constant_per_second": {"r²SCAN+rVV10": [6.5, 8.8, 10.3], "rev-vdW-DF2": [6.8, 9.0, 10.5], "optB88-vdW": [4.0, 6.7, 8.6], "HSE06-D3(BJ)": [5.4, 7.9, 9.6], "ωB97M-V": [6.9, 9.1, 10.6], "spread": [2.9, 2.4, 2.0]}}}, "fastest_reaction_by_r²SCAN+rVV10_at_250_C": {"equation": "O–H* + SiMe₃(NMe₂) → O–SiMe₃* + HNMe₂", "doubts": ["Some of these results are doubtful; see the notes after them."], "sort": "exchange of its NMe₂ with the face's O–H", "lengths_at_its_top_Å": {"O–H, parting": 2.16, "H–N, forming": 1.02, "Si–O, forming": 1.93}, "barrier_eV": {"r²SCAN+rVV10": 0.45, "rev-vdW-DF2": 0.48, "optB88-vdW": 0.43, "HSE06-D3(BJ)": 0.54, "ωB97M-V": 0.38, "spread": "0.16 eV (36%)"}, "top_eV": {"r²SCAN+rVV10": -0.64, "rev-vdW-DF2": -0.59, "optB88-vdW": -0.87, "HSE06-D3(BJ)": -0.64, "ωB97M-V": -0.68, "spread": "0.28 eV (44%)"}, "reaction_energy_with_the_by_product_in_the_gas_eV": {"r²SCAN+rVV10": -0.99, "rev-vdW-DF2": -0.92, "optB88-vdW": -1.02, "HSE06-D3(BJ)": -1.01, "ωB97M-V": -1.0, "spread": "0.10 eV (10%)"}, "desorption_barrier_of_the_by_product_eV": {"r²SCAN+rVV10": 0.51, "rev-vdW-DF2": 0.47, "optB88-vdW": 0.66, "HSE06-D3(BJ)": 0.54, "ωB97M-V": 0.54, "spread": "0.19 eV (37%)"}, "vibrations": "calculated", "log10_prefactor_per_second_at_250_C": 12.1, "notes_on_the_results": {"doubts": ["An approximate top stands in for its transition state, so its rate is rough.", "Its top is a saddle that a separate search of ours found, and wasn't converged again here."]}}, "log10_rate_of_the_fastest_reaction_per_site_per_second": {"r²SCAN+rVV10": [4.4, 3.3, 2.6], "rev-vdW-DF2": [3.8, 2.8, 2.2], "optB88-vdW": [5.2, 5.1, 4.4], "HSE06-D3(BJ)": [4.1, 3.3, 2.6], "ωB97M-V": [4.8, 3.7, 2.9], "spread": [1.4, 2.3, 2.2]}}}, "inhibitor_layers": {"Mo(110)": {"form": "a layer of SiC₅H₁₄N from SiMe₃(NMe₂), held by C–Mo and N–Mo bonds (SiMe₃(NMe₂) → SiC₅H₁₄N* + ½ H₂)", "molecules_in_the_cell": 3, "molecules_per_nm2": 2.0, "height_Å": 5.5, "bonds_to_the_face": {"C–Mo": {"for_each_molecule": 2.3, "mean_Å": 2.36}, "N–Mo": {"for_each_molecule": 1.0, "mean_Å": 2.44}}, "share_of_the_face_hidden_from_above": 0.82, "widest_opening_from_above_Å": 1.9, "widest_opening_with_one_missing_Å": 7.2, "energy_of_adding_the_first_eV": {"r²SCAN+rVV10": -1.64, "rev-vdW-DF2": -1.46, "optB88-vdW": -1.42, "spread": "0.22 eV (13%)"}, "loss_by_heat": {"equation": "C₅H₁₄NSi* → CH₂* + C₄H₁₂NSi*", "doubts": ["Only the scission of one of each molecule's Si–C bonds was searched. Its other bonds may part far sooner.", "Some of these results are doubtful; see the notes after them."], "top_eV": {"r²SCAN+rVV10": 0.28, "rev-vdW-DF2": 0.26, "optB88-vdW": 0.36, "spread": "0.10 eV (36%)"}, "reaction_energy_eV": {"r²SCAN+rVV10": -0.34, "rev-vdW-DF2": -0.27, "optB88-vdW": -0.13, "spread": "0.21 eV (62%)"}, "vibrations": "calculated and estimated", "log10_rate_of_crossing_its_top_per_molecule_per_second": {"r²SCAN+rVV10": [9.5, 10.1, 10.5], "rev-vdW-DF2": [9.8, 10.3, 10.7], "optB88-vdW": [8.6, 9.4, 9.9], "spread": [1.2, 0.9, 0.8]}, "notes_on_the_results": {"doubts": ["By r²SCAN+rVV10 at 250 °C its product mostly falls back, so its rate of crossing is an upper limit on its decomposing by this path.", "In C₅H₁₄NSi* → CH₂* + C₄H₁₂NSi* nothing was followed to the gas. Its products lie where the path ended, which may be far above their lowest places. So the molecule may decompose nearly as fast as it crosses that top."]}}, "loss_by_H₂": {"equation": "C₅H₁₄NSi* + H₂ → SiMe₃(NMe₂) + H*", "doubts": ["Some of these results are doubtful; see the notes after them."], "reaction_energy_with_the_by_product_in_the_gas_eV": {"r²SCAN+rVV10": 0.46, "rev-vdW-DF2": 0.46, "optB88-vdW": 0.58, "spread": "0.12 eV (26%)"}, "vibrations": "calculated", "notes_on_the_results": {"doubts": ["Its path passes through a minimum at -1.47 eV in r²SCAN+rVV10, and its rate includes the wait there, with another state's vibrations standing in for that minimum's.", "This is of H₂'s binding. The bound molecule has a bond far longer than in the gas (H–H, by 25%), so it's only loosely called whole.", "The layer is crowded, in that its weakest molecule gains 0.4 eV less than a lone one in r²SCAN+rVV10. Any one molecule's loss can relieve that, so a fast loss may only thin the layer."]}}}, "SiO₂": {"form": "a layer of SiC₃H₉ from SiMe₃(NMe₂), held by Si–O bonds, in place of some of the face's H (SiMe₃(NMe₂) + H* → SiC₃H₉* + C₂H₇N)", "molecules_in_the_cell": 4, "molecules_per_nm2": 2.8, "height_Å": 3.1, "bonds_to_the_face": {"Si–O": {"for_each_molecule": 1.0, "mean_Å": 1.67}}, "share_of_the_face_hidden_from_above": 0.79, "widest_opening_from_above_Å": 3.2, "widest_opening_with_one_missing_Å": 5.1, "face's_protons_left_in_the_cell": {"O–H": 2}, "energy_of_adding_the_first_eV": {"r²SCAN+rVV10": -1.06, "rev-vdW-DF2": -0.97, "optB88-vdW": -1.11, "HSE06-D3(BJ)": -1.12, "ωB97M-V": -1.06, "spread": "0.15 eV (14%)"}, "loss_by_heat": {"equation": "C₃H₉OSi* + H* → C₃H₁₀OSi", "doubts": ["Some of these results are doubtful; see the notes after them."], "top_eV": {"r²SCAN+rVV10": 1.49, "rev-vdW-DF2": 1.39, "optB88-vdW": 1.46, "HSE06-D3(BJ)": 1.59, "ωB97M-V": 1.52, "spread": "0.20 eV (13%)"}, "reaction_energy_with_the_by_product_in_the_gas_eV": {"r²SCAN+rVV10": 2.16, "rev-vdW-DF2": 1.95, "optB88-vdW": 2.21, "HSE06-D3(BJ)": 2.31, "ωB97M-V": 2.17, "spread": "0.36 eV (17%)"}, "vibrations": "calculated and estimated", "log10_rate_per_molecule_per_second": {"r²SCAN+rVV10": [-5.6, -1.4, 1.1], "rev-vdW-DF2": [-3.7, -0.4, 1.9], "optB88-vdW": [-6.0, -1.5, 1.2], "HSE06-D3(BJ)": [-7.2, -2.5, 0.2], "ωB97M-V": [-5.7, -1.7, 0.8], "spread": [3.5, 2.1, 1.7]}, "notes_on_the_results": {"doubts": ["Its top has no imaginary vibration among the atoms that were moved, so it's very flat, or needs more of the face to move.", "A path with a saddle 0.28 eV lower was passed over, for its poorer product or its other stages.", "The step C₃H₉OSi* + H* → C₃H₁₀OSi uses up a cell's 2 remaining acidic H, so by itself it can take at most 2 of its 4 molecules, and only thins the layer.", "The layer is crowded, in that its weakest molecule gains 0.4 eV less than a lone one in r²SCAN+rVV10. Any one molecule's loss can relieve that, so a fast loss may only thin the layer."]}}, "loss_by_H₂": {"equation": "C₃H₉Si* + H₂ → C₃H₁₀Si + H*", "doubts": ["Some of these results are doubtful; see the notes after them."], "reaction_energy_with_the_by_product_in_the_gas_eV": {"rev-vdW-DF2": 1.13, "optB88-vdW": 1.4, "HSE06-D3(BJ)": 1.21, "ωB97M-V": 1.29}, "vibrations": "calculated", "notes_on_the_results": {"doubts": ["The layer is crowded, in that its weakest molecule gains 0.4 eV less than a lone one in r²SCAN+rVV10. Any one molecule's loss can relieve that, so a fast loss may only thin the layer."]}}}}, "precursor_on_a_full_layer": {"Mo(110)": {"note": "These take the layer as given, though r²SCAN+rVV10 doesn't show it to stay at 150 or 250 or 350 °C.", "cell": "1.54 nm², with 151 atoms in the slab and its layer, 2×2 k-points and a cutoff of 510 eV", "not_searched": ["No attack on the inhibitor was searched, since none of the usual sorts suits it and this precursor."], "whole_molecule": {"held_by": "no bond or hydrogen bond, going by distances", "shortest_distances_Å": {"its C to an inhibitor's H": 2.62}, "height_of_its_Mo_above_the_undisturbed_layer's_highest_heavy_atom_Å": 2.4, "bader_charge_of_the_bound_molecule_e": 0.01, "binding_energy_eV": {"r²SCAN+rVV10": -0.65, "rev-vdW-DF2": -0.56, "optB88-vdW": -0.77, "spread": "0.21 eV (32%)"}, "vibrations": "estimated", "desorption": {"log10_prefactor_per_second_at_250_C": 16.4, "log10_rate_constant_per_second": {"r²SCAN+rVV10": [10.0, 11.2, 12.0], "rev-vdW-DF2": [11.1, 12.2, 12.8], "optB88-vdW": [8.6, 10.1, 11.1], "spread": [2.5, 2.1, 1.7]}}}, "fastest_reaction_by_r²SCAN+rVV10_at_250_C": {"equation": "Mo(C₆H₆)₂ → C₁₂H₁₁Mo* + H*, by C–H scission", "doubts": ["Some of these results are doubtful; see the notes after them."], "sort": "scission of one of its C–H bonds", "lengths_at_its_top_Å": {"C–H, parting": 1.49}, "barrier_eV": {"r²SCAN+rVV10": 1.03, "rev-vdW-DF2": 1.16, "optB88-vdW": 1.3, "spread": "0.27 eV (26%)"}, "top_eV": {"r²SCAN+rVV10": 0.38, "rev-vdW-DF2": 0.6, "optB88-vdW": 0.54, "spread": "0.22 eV (58%)"}, "reaction_energy_eV": {"r²SCAN+rVV10": -0.87, "rev-vdW-DF2": -0.55, "optB88-vdW": -0.69, "spread": "0.32 eV (37%)"}, "vibrations": "estimated", "log10_prefactor_per_second_at_250_C": 11.1, "notes_on_the_results": {"doubts": ["By r²SCAN+rVV10 at 250 °C its H could return within a second, so its rate holds only if that H is carried off.", "Its saddle wasn't followed down to the reactants and the products.", "The search moved inhibitors by up to 2.5 Å across the face, and the energies include that. No barrier to those moves was calculated, so the layer may block more than this shows."]}}, "log10_rate_of_the_fastest_reaction_per_site_per_second": {"r²SCAN+rVV10": [-4.0, -3.5, -3.2], "rev-vdW-DF2": [-6.7, -5.7, -5.0], "optB88-vdW": [-5.9, -5.1, -4.5], "spread": [2.7, 2.2, 1.8]}}, "SiO₂": {"note": "These take the layer as given, though r²SCAN+rVV10 doesn't show it to stay at 350 °C.", "cell": "1.45 nm², with 149 atoms in the slab and its layer, 1×1 k-points and a cutoff of 540 eV", "not_searched": ["No attack on the inhibitor was searched, since none of the usual sorts suits it and this precursor.", "The clean face's reaction Mo(C₆H₆)₂ → Mo(C₆H₆)* + C₆H₆ wasn't searched here."], "whole_molecule": {"held_by": "no bond or hydrogen bond, going by distances", "shortest_distances_Å": {"its H to the face's O": 2.49}, "height_of_its_Mo_above_the_undisturbed_layer's_highest_heavy_atom_Å": 1.8, "bader_charge_of_the_bound_molecule_e": 0.01, "binding_energy_eV": {"r²SCAN+rVV10": -0.6, "rev-vdW-DF2": -0.52, "optB88-vdW": -0.81, "HSE06-D3(BJ)": -0.65, "ωB97M-V": -0.72, "spread": "0.29 eV (48%)"}, "vibrations": "estimated", "desorption": {"log10_prefactor_per_second_at_250_C": 16.4, "log10_rate_constant_per_second": {"r²SCAN+rVV10": [10.6, 11.7, 12.5], "rev-vdW-DF2": [11.6, 12.5, "at once"], "optB88-vdW": [8.1, 9.7, 10.8], "HSE06-D3(BJ)": [10.1, 11.3, 12.1], "ωB97M-V": [9.2, 10.6, 11.5], "spread": [3.5, 2.8, null]}}}, "fastest_reaction_by_r²SCAN+rVV10_at_250_C": {"equation": "O–H* + Mo(C₆H₆)₂ → O–Mo(C₆H₆)(C₆H₆·H)*", "doubts": ["Some of these results are doubtful; see the notes after them."], "sort": "addition of the face's O–H to its C₆H₆ ligand and its Mo", "lengths_at_its_top_Å": {"O–H, parting": 1.41, "H–C, forming": 1.46, "Mo–O, forming": 2.34}, "barrier_eV": {"r²SCAN+rVV10": 3.39, "rev-vdW-DF2": 3.47, "optB88-vdW": 3.38, "HSE06-D3(BJ)": 3.66, "ωB97M-V": 3.65, "spread": "0.28 eV (8%)"}, "top_eV": {"r²SCAN+rVV10": 2.79, "rev-vdW-DF2": 2.95, "optB88-vdW": 2.56, "HSE06-D3(BJ)": 3.01, "ωB97M-V": 2.93, "spread": "0.45 eV (16%)"}, "reaction_energy_eV": {"r²SCAN+rVV10": 1.62, "rev-vdW-DF2": 1.79, "optB88-vdW": 1.27, "HSE06-D3(BJ)": 1.89, "ωB97M-V": 1.73, "spread": "0.62 eV (38%)"}, "vibrations": "estimated", "log10_prefactor_per_second_at_250_C": 12.3, "notes_on_the_results": {"doubts": ["By r²SCAN+rVV10 at 250 °C its product mostly falls back, so its rate rests on the assumed further step, and would be higher if that is quicker."]}}, "log10_rate_of_the_fastest_reaction_per_site_per_second": {"r²SCAN+rVV10": [-34.3, -30.4, -27.7], "rev-vdW-DF2": [-36.3, -32.0, -29.0], "optB88-vdW": [-30.7, -27.0, -24.8], "HSE06-D3(BJ)": [-37.5, -33.0, -29.8], "ωB97M-V": [-35.7, -31.4, -28.5], "spread": [6.8, 6.0, 5.0]}}}, "precursor_on_a_layer_with_one_molecule_missing": {"Mo(110)": {"note": "These take the layer as given, though r²SCAN+rVV10 doesn't show it to stay at 150 or 250 or 350 °C.", "cell": "1.54 nm², with 130 atoms in the slab and its layer, 2×2 k-points and a cutoff of 510 eV", "not_searched": ["No further reaction was searched, since in the learned potential the precursor reacts freely with the face itself."], "whole_molecule": {"held_by": "bonding of its Mo to the face's Mo, bonding of its C to the face's Mo and bonding of its H to the face's Mo", "shortest_distances_Å": {"its C to the face's Mo": 2.21, "its Mo to the face's Mo": 2.58}, "height_of_its_Mo_above_the_undisturbed_layer's_highest_heavy_atom_Å": -2.7, "bader_charge_of_the_bound_molecule_e": -1.19, "binding_energy_eV": {"r²SCAN+rVV10": -3.09, "rev-vdW-DF2": -2.76, "optB88-vdW": -2.75, "spread": "0.34 eV (11%)"}, "vibrations": "estimated", "desorption": {"log10_prefactor_per_second_at_250_C": 16.7, "log10_rate_constant_per_second": {"r²SCAN+rVV10": [-20.6, -13.4, -8.6], "rev-vdW-DF2": [-16.7, -10.3, -6.0], "optB88-vdW": [-16.5, -10.1, -5.8], "spread": [4.1, 3.3, 2.8]}}}, "fastest_reaction_by_r²SCAN+rVV10_at_250_C": {"equation": "Mo(C₆H₆)₂ → C₁₂H₁₁Mo* + H*, by C–H scission", "sort": "scission of one of its C–H bonds", "lengths_at_its_top_Å": {"C–H, parting": 1.47}, "barrier_eV": {"r²SCAN+rVV10": 0.11, "rev-vdW-DF2": 0.12, "optB88-vdW": 0.15, "spread": "0.04 eV (36%)"}, "top_eV": {"r²SCAN+rVV10": -2.97, "rev-vdW-DF2": -2.65, "optB88-vdW": -2.6, "spread": "0.37 eV (12%)"}, "reaction_energy_eV": {"r²SCAN+rVV10": -3.64, "rev-vdW-DF2": -3.26, "optB88-vdW": -3.24, "spread": "0.40 eV (11%)"}, "vibrations": "estimated", "log10_prefactor_per_second_at_250_C": 13.0}, "log10_rate_of_the_fastest_reaction_per_site_per_second": {"r²SCAN+rVV10": [4.2, 4.2, 4.1], "rev-vdW-DF2": [4.2, 4.2, 4.1], "optB88-vdW": [4.2, 4.2, 4.1], "spread": [0.0, 0.0, 0.0]}}, "SiO₂": {"note": "These take the layer as given, though r²SCAN+rVV10 doesn't show it to stay at 350 °C.", "cell": "1.45 nm², with 137 atoms in the slab and its layer, 1×1 k-points and a cutoff of 540 eV", "not_searched": ["No attack on the inhibitor was searched, since none of the usual sorts suits it and this precursor.", "The clean face's reaction Mo(C₆H₆)₂ → Mo(C₆H₆)* + C₆H₆ wasn't searched here."], "whole_molecule": {"held_by": "no bond or hydrogen bond, going by distances", "shortest_distances_Å": {"its C to an inhibitor's H": 2.67}, "height_of_its_Mo_above_the_undisturbed_layer's_highest_heavy_atom_Å": 1.2, "bader_charge_of_the_bound_molecule_e": 0.01, "binding_energy_eV": {"r²SCAN+rVV10": -0.71, "rev-vdW-DF2": -0.64, "optB88-vdW": -0.94, "HSE06-D3(BJ)": -0.79, "ωB97M-V": -0.8, "spread": "0.30 eV (42%)"}, "vibrations": "estimated", "desorption": {"log10_prefactor_per_second_at_250_C": 16.4, "log10_rate_constant_per_second": {"r²SCAN+rVV10": [9.3, 10.7, 11.6], "rev-vdW-DF2": [10.1, 11.4, 12.2], "optB88-vdW": [6.6, 8.5, 9.8], "HSE06-D3(BJ)": [8.3, 9.9, 10.9], "ωB97M-V": [8.2, 9.8, 10.9], "spread": [3.5, 2.9, 2.4]}}}, "fastest_reaction_by_r²SCAN+rVV10_at_250_C": {"equation": "O–H* + Mo(C₆H₆)₂ → O–Mo(C₆H₆)(C₆H₆·H)*", "doubts": ["Some of these results are doubtful; see the notes after them."], "sort": "addition of the face's O–H to its C₆H₆ ligand and its Mo", "lengths_at_its_top_Å": {"O–H, parting": 1.27, "H–C, forming": 1.44, "Mo–O, forming": 2.22}, "barrier_eV": {"r²SCAN+rVV10": 2.19, "rev-vdW-DF2": 2.21, "optB88-vdW": 2.1, "HSE06-D3(BJ)": 2.38, "ωB97M-V": 2.6, "spread": "0.50 eV (23%)"}, "top_eV": {"r²SCAN+rVV10": 1.48, "rev-vdW-DF2": 1.58, "optB88-vdW": 1.17, "HSE06-D3(BJ)": 1.59, "ωB97M-V": 1.8, "spread": "0.63 eV (43%)"}, "reaction_energy_eV": {"r²SCAN+rVV10": 0.01, "rev-vdW-DF2": 0.16, "optB88-vdW": -0.26, "HSE06-D3(BJ)": 0.2, "ωB97M-V": -0.03, "spread": "0.46 eV"}, "vibrations": "estimated", "log10_prefactor_per_second_at_250_C": 12.5, "notes_on_the_results": {"doubts": ["By r²SCAN+rVV10 at 250 °C its product mostly falls back, so its rate rests on the assumed further step, and would be higher if that is quicker."]}}, "log10_rate_of_the_fastest_reaction_per_site_per_second": {"r²SCAN+rVV10": [-17.4, -16.0, -15.8], "rev-vdW-DF2": [-18.7, -17.5, -17.0], "optB88-vdW": [-13.8, -13.4, -13.6], "HSE06-D3(BJ)": [-19.0, -17.9, -17.3], "ωB97M-V": [-21.3, -17.2, -15.5], "spread": [7.5, 4.5, 3.7]}}}, "comparison": {"about": "These are calculated steps on ideal slabs, and no forecast of whether or where a film grows, even where the methods agree. A rule that we built on such steps called 22 of 50 published cases of selective deposition rightly (44%), where always saying “no selectivity” gets 25. What follows comes from the same states as the rates above. The precursor's uptake is how often an empty site gains it for at least a second. Where the bound molecule stays that long, every collision is assumed to count, less any that a calculated saddle before that state turns back. Otherwise it's the collisions times the chance of its likeliest reaction that leaves its central atom there. It has a range where a product can fall back or carry that atom off, or where the whole molecule, if it ignored its neighbours, would fill most sites but leaves within a second, as the further step that uses that state up takes a second or no time. Where r²SCAN+rVV10 has a by-product leave within that second, its calculated exit is the further step, and gives no range. By our own criterion the inhibitor stays where a lone molecule takes the layer's form within 100 s at 100 Pa, and then can't return to the gas within a second. A form that loses an H to a metal, or an acidic one to a bare metallic nitride's N or a metal's adsorbed O (whose hop to the metal is assumed), stays instead unless it's over 0.2 eV uphill in free energy, with that H adsorbed or gone as H₂ at 0.1 Pa, and always where we lack the H's energy. The layer is then taken to be complete, unless heat removes one of its molecules, or takes one over the top of a scission on a metal (other than a β hydrogen's), within a second, which may only thin it, and the precursor then has no rate. Nor has it where a form that wouldn't last crosses such a top, or loses one of two fragments other than H, sooner than it returns to the gas. Otherwise, where no form stays the surface is taken to be clean, though a few molecules may still break there, and where only another form does, whose layer wasn't calculated, the precursor has no rate. A layer is full by our own cut-off on what a further molecule gains, and a missing molecule's site is as it was before the inhibitor came. Further bonds, cross-links and reactions of a molecule's leftover ligands are left out, and only a few sorts of loss were searched. A form that has given off a by-product is assumed not to return, though on a hydroxylated oxide it might, by taking a neighbouring OH's proton.", "the_inhibitor's_fate": {"Mo(110)": {"note": "These leave out a possible way of decomposing, which wasn't searched.", "r²SCAN+rVV10": ["thins or decomposes", "thins or decomposes", "thins or decomposes"], "rev-vdW-DF2": ["thins or decomposes", "thins or decomposes", "thins or decomposes"], "optB88-vdW": ["thins or decomposes", "thins or decomposes", "thins or decomposes"]}, "SiO₂": {"r²SCAN+rVV10": ["stays", "stays", "is thinned by heat"], "rev-vdW-DF2": ["stays", "stays", "is thinned by heat"], "optB88-vdW": ["stays", "stays", "is thinned by heat"], "HSE06-D3(BJ)": ["stays", "stays", "is thinned by heat"], "ωB97M-V": ["stays", "stays", "is thinned by heat"]}}, "log10_of_the_precursor's_uptake_on_Mo(110)_over_that_on_SiO₂": {"without the inhibitor": {"r²SCAN+rVV10": ["4.4 to 7.3", "4.4 to 9.4", "4.4 to 10.7"], "rev-vdW-DF2": ["4.5 to 7.9", "4.5 to 9.8", "4.4 to 11.1"], "optB88-vdW": ["0.0 to 3.4", "0.5 to 6.2", "1.0 to 8.1"], "spread": [4.5, 4.0, 3.4]}}, "at_250_C": {"without the inhibitor": "By r²SCAN+rVV10, on Mo(110) the precursor binds by 4.5 eV and stays, and is assumed to be taken up at every collision, which is an upper limit, as any barrier on its way in is left out. On Mo(110) its bound state already has a bond far longer than in the gas, and so is partly reacted. On SiO₂ the precursor is taken up by reacting (O–H* + Mo(C₆H₆)₂ → O–Mo(C₆H₆)(C₆H₆·H)*), at about 10^-5 s⁻¹, or at about 10^0 s⁻¹ if that product, which can fall back, is used up at once. On SiO₂ that reaction may have an easier way than the one that is given, so the rate may be too low. Its calculated uptake is at least tenfold faster on Mo(110) by r²SCAN+rVV10 and rev-vdW-DF2, but left undecided between the two by optB88-vdW."}}}